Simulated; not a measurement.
{"formula": "SbAs3", "space_group": "Pmmn", "property": "optical response and colour of a metal", "method": {"name": "r²SCAN", "program": "dft", "known_error": "In our tests on 21 metals, its reflectance near 633 nm missed the measured one by 4 percentage points in the median, but by 19 to 28 in copper, TiN and AuAl₂, and in an earlier test by 38 in VN."}, "notes": ["The spectrum is that of independent particles, without local fields or spin–orbit coupling. The free electrons' damping isn't calculated, but taken as 0.1 eV. The transitions between bands are smeared by 0.1 eV, and their lifetimes, which would smooth peaks and dips, are left out.", "The lowest plasmon is taken as the first energy at which ε₁ rises through zero with an ε₂ under 2, or under 5 if that zero is sharp. The strongest peak of energy loss can lie far higher. Over 8 eV ε₁ often grazes zero, so the plasmon can be many eV wide, and another zero could have counted. Its energy hasn't been tested against measurement."], "values": {"unscreened_plasma_energy_of_free_electrons_eV": 2.53, "least_unscreened_plasma_energy_over_polarisations_eV": 1.27, "polarisation_of_plasmon_and_onset": "along a", "lowest_plasmon_eV": 17.61, "interband_onset_eV": null, "reflectance_percent": {"450 nm": 63, "550 nm": 60, "633 nm": 60, "650 nm": 59}, "permittivity_at_633_nm": {"ε1": 3.1, "ε2": 23}, "interband_ε2": {"0.5 eV": 72, "0.75 eV": 51, "1 eV": 37, "1.25 eV": 34, "1.5 eV": 28, "2 eV": 22, "3 eV": 25, "5 eV": 7.6}, "colour_CIELAB": {"L*": 82, "a*": 1, "b*": -3, "C*": 3}, "sunlight_absorbed_by_an_opaque_piece_percent": 41, "daylight_through_a_10_nm_film_percent": 14, "width_of_hyperbolic_range_eV": 0.65, "absorption_of_a_small_sphere_in_water_um2_per_um3": {"400 to 700 nm": 6.6, "700 to 1350 nm": 2.4}, "mean_interband_ε2_from_800_to_2500_nm": 42}, "structure": {"origin_choice": 2, "cell": {"a": 5.695, "b": 7.642, "c": 4.488}, "sites": [["Sb", "2a", 0.25, 0.25, 0.0456], ["As", "2b", 0.25, 0.75, 0.0856], ["As", "4e", 0.25, 0.5062, 0.449]], "relaxed_in": "r²SCAN", "starting_structure": "a calculated one from the Alexandria database"}, "ground_state": {"method": "r²SCAN", "program": "dft", "energy_above_hull_meV_per_atom": null, "magnetic_order": "none"}, "notes_on_the_results": {"notes": ["A reflectance is a flat surface's at normal incidence, and the colour is that of its mirror reflection in daylight. They and ε are means over polarisations. The film is free-standing, and the sunlight is AM1.5G. The sphere is far smaller than the wavelength, and a value for a range is a mean over photon energy.", "The crystal is so anisotropic that the film is calculated from the whole tensor of ε, and not from its mean. The film's value is the daylight that passes through flat grains which are much wider than the wavelength, averaged over all their orientations, for unpolarised light that falls face on. A single crystal 10 nm thick would pass 11 to 18%, depending on its orientation. A film whose grains are far smaller than its thickness would pass 15%, by Bruggeman's effective medium. We haven't tested either model of the grains against a measured film, and grains of a size between them can give a value outside both.", "The free electrons' plasma energy is 2.53 eV (3.9 along a, 1.3 along b and 1.4 along c). The plasmon is given for light polarised along a, where the crystal conducts best. That polarisation's ε₁ first rises through zero at 0.29 eV, but with an ε₂ of 263 that is too damped to count as a plasmon. The lowest zero that is sharp, or has little loss, is the plasmon at 17.61 eV.", "For light polarised along a, the ε₂ of the transitions between bands is already over 1 at 0.3 eV, the lowest energy that is looked at, so no onset is given. A clear window, in which it stays under 1 just above the plasmon, is looked for only where the plasmon lies under 5 eV.", "At 633 nm, by axis, ε is −35 + 32i along a, 26 + 23i along b and 18 + 14i along c. Depending on the polarisation, it reflects 81% along a, 53% along b and 45% along c, a contrast of 36 points.", "The absorption of a small sphere of it in water has no strong, clear peak between 0.5 and 5 eV, but rises to 86 μm² per μm³ by 5 eV. The sphere's plasmon needs ε₁ near −3.5 and a small ε₂.", "From 1.93 eV to 2.58 eV the crystal is hyperbolic: ε₁ is negative for one polarisation and positive for another, and in both larger in size than ε₂. The loss matters least at 2.08 eV, where ε is −30 + 25i along a, 25 + 26i along b and 18 + 15i along c. Its lower end is set by the negative ε₁, and just beyond it ε is −36 + 36i along a. Its upper end is set by the positive ε₁, and just beyond it ε is 21 + 21i along c."]}, "run_times": {"this_property": ["r²SCAN single point with independent-particle optics (8 atoms, 320 k-points, 160-point k-mesh for the optics, 117 bands, k·p interpolation between the k-points): 1.8 min on 4 vCPUs (Intel Xeon)."]}}